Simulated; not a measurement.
{"formula": "Nb3Mo3Si2", "space_group": "R32", "property": "optical response and colour of a metal", "method": {"name": "r²SCAN", "program": "dft", "known_error": "In our tests on 21 metals, its reflectance near 633 nm missed the measured one by 4 percentage points in the median, but by 19 to 28 in copper, TiN and AuAl₂, and in an earlier test by 38 in VN."}, "notes": ["The spectrum is that of independent particles, without local fields or spin–orbit coupling. The free electrons' damping isn't calculated, but taken as 0.1 eV. The transitions between bands are smeared by 0.1 eV, and their lifetimes, which would smooth peaks and dips, are left out.", "A reflectance is a flat surface's at normal incidence, and the colour is that of its mirror reflection in daylight. They and ε are means over polarisations. The film is free-standing and has that mean ε, and the sunlight is AM1.5G. The sphere is far smaller than the wavelength, and a value for a range is a mean over photon energy.", "The lowest plasmon is taken as the first energy at which ε₁ rises through zero with an ε₂ under 2, or under 5 if that zero is sharp. The strongest peak of energy loss can lie far higher. Over 8 eV ε₁ often grazes zero, so the plasmon can be many eV wide, and another zero could have counted. Its energy hasn't been tested against measurement."], "structure": {"cell": {"a": 7.047, "c": 8.645}, "sites": [["Nb", "9d", 0.2516, 0, 0], ["Mo", "9e", 0.7514, 0, 0.5], ["Si", "6c", 0, 0, 0.2499]], "relaxed_in": "r²SCAN", "starting_structure": "a guess, made by putting other elements into another crystal's structure, and relaxing or resizing it with learned potentials"}, "values": {"unscreened_plasma_energy_of_free_electrons_eV": 3.25, "polarisation_of_plasmon_and_onset": "none, as they are those of the mean ε", "lowest_plasmon_eV": 20.89, "interband_onset_eV": null, "reflectance_percent": {"450 nm": 57, "550 nm": 59, "633 nm": 57, "650 nm": 57}, "permittivity_at_633_nm": {"ε1": 8.2, "ε2": 31}, "interband_ε2": {"0.5 eV": 63, "0.75 eV": 62, "1 eV": 66, "1.25 eV": 54, "1.5 eV": 36, "2 eV": 32, "3 eV": 25, "5 eV": 13}, "colour_CIELAB": {"L*": 81, "a*": -1, "b*": 1, "C*": 2}, "sunlight_absorbed_by_an_opaque_piece_percent": 38, "daylight_through_a_10_nm_film_percent": 13, "width_of_hyperbolic_range_eV": 0.0, "absorption_of_a_small_sphere_in_water_um2_per_um3": {"400 to 700 nm": 8.8, "700 to 1350 nm": 3.4}, "mean_interband_ε2_from_800_to_2500_nm": 57}, "ground_state": {"method": "r²SCAN", "program": "dft", "energy_above_hull_meV_per_atom": 39, "magnetic_order": "none"}, "notes_on_the_results": {"notes": ["The free electrons' plasma energy is 3.25 eV (3.2 across c and 3.3 along c). The mean ε₁ first rises through zero at 0.42 eV, but with an ε₂ of 80 that is too damped to count as a plasmon. The lowest zero that is sharp, or has little loss, is the plasmon at 20.89 eV.", "The mean ε₂ of the transitions between bands is already over 1 at 0.3 eV, the lowest energy that is looked at, so no onset is given. A clear window, in which it stays under 1 just above the plasmon, is looked for only where the plasmon lies under 5 eV.", "The absorption of a small sphere of it in water has no strong, clear peak between 0.5 and 5 eV, but rises to 41 μm² per μm³ by 5 eV. The sphere's plasmon needs ε₁ near −3.5 and a small ε₂.", "From 2.95 eV to 3.21 eV, ε₁ is negative for one polarisation and positive for another, and that is the widest of several such stretches. But to count as hyperbolic it has to be larger in size than ε₂ in both, and no such range is 0.05 eV wide. Within that stretch it comes nearest at 3.07 eV, where ε is −0.90 + 25i across c and 0.89 + 25i along c."]}, "run_times": {"this_property": ["r²SCAN single point with independent-particle optics (8 atoms, 500 k-points, 116 bands, k·p interpolation between the k-points): 80 s on 4 vCPUs (AMD EPYC)."]}}